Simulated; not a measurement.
{"formula": "CdS", "space_group": "F-43m", "property": "a dopant's or impurity's charge states, levels and formation energy", "of": {"defect": "interstitial Ni"}, "series": ["Guests between the atoms in CdS (F-43m)", "Ni between the atoms in different crystals"], "results": {"r²SCAN": {"method": {"name": "r²SCAN supercell at one k-point, searched from several starting structures in PBEsol, corrected for its size, and set against HSE06's band edges, with the energies of the states that are stable or nearly so from a larger supercell of 128 atoms", "program": "VASP 6.6.1 for the supercells and the alignment of the band edges, and our DFT code for the host's permittivities, gap in HSE06 and competing phases, with our own scripts for the search, the relaxations and the size correction", "known_error": "As it's run here, against 10 measured levels of interstitials (all in Si or Ge), this method was 0.08 eV off on average, or 7% of the gap (18% at worst), where guessing mid-gap is 27% off. Any that it didn't find in the gap (2) count as at its edge. That passed our mark. The tests of the method as it's run here weren't blind: the calculation, and our rules for which values count, were refined after results on those cases had been seen, though nothing was fitted to them. Formation energies were checked only for 8 interstitial 3d metals in Si, and were 0.43 eV (16%) from measured ones on average, and mostly too low.", "formation_energies": "They are VASP's, all lowered by 0.04 eV, which is our DFT code's difference from it on single points at a charge of +1, each with its own elements. That is because VASP's PAW files here are lighter."}, "values": {"host_band_gap_in_HSE06_eV": 2.11, "stable_charges": [2, 1, 0], "further_charges_may_be_stable": true, "transition_levels": [{"charges": "+2/+1", "above_valence_band_eV": 0.75, "below_conduction_band_eV": 1.36}, {"charges": "+1/0", "above_valence_band_eV": 1.85, "below_conduction_band_eV": 0.26}], "formation_energy_with_fermi_level_at_valence_band_top_eV": {"+3": -0.28, "+2": -0.76, "+1": -0.01, "0": 1.85}, "formation_energy_with_fermi_level_in_mid_gap_eV": 1.05, "growth_for_these_energies": {"favours_the_defect": "most", "chemical_potentials_from_elements_at_0_K_eV": {"Ni": 0.0}, "in_equilibrium_with": ["elemental Ni"]}, "unpaired_electrons": {"+2": 2, "+1": 1, "0": 0}}, "bader_charges": {"method": "Bader's partition of r²SCAN's density in our DFT code, on VASP's structures and spins, in units of e. They are usually much smaller than formal charges.", "by_the_cell's_charge": {"+2": {"guest": 0.82, "nearest_neighbours": [{"element": "S", "count": 4, "mean_charge": -0.94, "in_the_perfect_crystal": -0.94}]}, "+1": {"guest": 0.46, "nearest_neighbours": [{"element": "Cd", "count": 1, "mean_charge": 0.92, "in_the_perfect_crystal": 0.94}, {"element": "S", "count": 3, "mean_charge": -0.95, "in_the_perfect_crystal": -0.94}]}, "0": {"guest": 0.13, "nearest_neighbours": [{"element": "Cd", "count": 1, "mean_charge": 0.84, "in_the_perfect_crystal": 0.94}, {"element": "S", "count": 2, "mean_charge": -0.93, "in_the_perfect_crystal": -0.94}]}}}, "second_code": {"method": "Our DFT code repeated the stable states in r²SCAN as single points on VASP's structures and spins, with its own PAW files and its own energies of the elements. It then searched each for a lower electronic state, with the spin free and the atoms held. The structures, the band edges, any change in a larger supercell and any hydrogen-like estimate are taken from the first calculation, so those aren't checked.", "levels_above_valence_band": {"(+2/+1)": {"VASP_eV": 0.75, "dft_eV": 0.8, "difference_as_percent_of_the_gap": 2.3}, "(+1/0)": {"VASP_eV": 1.85, "dft_eV": 1.89, "difference_as_percent_of_the_gap": 1.9}}, "formation_energy_from_the_elements_in_mid_gap": {"VASP_eV": 1.08, "dft_eV": 1.05, "difference_as_percent": -3.2}, "search_by_charge": {"+2": "It found no state more than 0.05 eV lower.", "+1": "It found no state more than 0.05 eV lower.", "0": "It found no state more than 0.05 eV lower."}}, "g0w0": {"method": "Our DFT code ran G₀W₀ from r²SCAN, without spin–orbit coupling, on the host's own cell, with a k-mesh of 4×4×4, and on the defect's closed shells, with the supercell's 54 sites and one k-point. A closed shell's quasiparticle gives the level with the atoms held, and our own code corrects that for the cell's size, taking its charge as a point. VASP's energy of the relaxation that follows is added where an electron leaves, and subtracted where one arrives. A level that takes several electrons at once is the mean of its steps. These levels weren't converged in the cell's size or checked against measurements, and a d or f level can depend strongly on the functional from which G₀W₀ starts.", "host's_gap_eV": 2.37, "levels": {"(+1/0)": {"r²SCAN's_level_as_percent_of_HSE06's_gap": 88, "G₀W₀'s_level_above_its_valence_band_eV": 2.4, "as_percent_of_its_gap": 101, "steps": [{"from_charge": 0, "to_charge": 1, "G₀W₀'s_level_with_the_atoms_held_eV": 1.72, "r²SCAN's_relaxation_energy_eV": 0.67, "change_in_a_larger_supercell_eV": 0.01}]}}}}, "HSE06": {"method": {"name": "HSE06 supercell at one k-point, with the atoms relaxed from where r²SCAN left them after a search in PBEsol, and also from where the other hybrid did, and corrected for its size, with r²SCAN's changes of energy in a larger supercell of 128 atoms", "program": "Our DFT code, after the semilocal runs in VASP 6.6.1, with our own scripts for the search, the relaxations and the size correction", "known_error": "As it's run here, against 9 measured levels of interstitials (all in Si or Ge), this method was 0.13 eV off on average, or 12% of the gap (28% at worst), where guessing mid-gap is 26% off. Any that it didn't find in the gap (2) count as at its edge. That missed our pass mark, since it lacked over a fifth of the levels. It gave no value for 1 more. The tests of the method as it's run here weren't blind: the calculation, and our rules for which values count, were refined after results on those cases had been seen, though nothing was fitted to them."}, "values": {"host_band_gap_eV": 2.11, "stable_charges": [2, 1, 0], "further_charges_may_be_stable": true, "transition_levels": [{"charges": "+2/+1", "above_valence_band_eV": 0.76, "below_conduction_band_eV": 1.35}, {"charges": "+1/0", "above_valence_band_eV": null, "below_conduction_band_eV": null}], "capture_of_a_carrier": {"charge_before": 2, "captures": "electron", "zero_phonon_line_eV": 1.35, "relaxation_energy_eV": 0.49, "mean_phonon_energy_meV": 23, "huang_rhys_factor": 21.0, "classical_barrier_to_nonradiative_capture_eV": 0.38, "emission_peak_if_radiative_eV": 0.86, "emission_width_at_300_K_eV": 0.39}}}, "DD-RSH-CAM": {"method": {"name": "DD-RSH-CAM supercell at one k-point, with the atoms relaxed from where r²SCAN left them after a search in PBEsol, and also from where the other hybrid did, and corrected for its size, with r²SCAN's changes of energy in a larger supercell of 128 atoms", "program": "Our DFT code, after the semilocal runs in VASP 6.6.1, with our own scripts for the search, the relaxations and the size correction", "known_error": "As it's run here, against 9 measured levels of interstitials (all in Si or Ge), this method was 0.23 eV off on average, or 20% of the gap (54% at worst), and mostly too high, where guessing mid-gap is 26% off. Any that it didn't find in the gap (2) count as at its edge. That missed our pass mark, since it lacked over a fifth of the levels. It gave no value for 1 more. The tests of the method as it's run here weren't blind: the calculation, and our rules for which values count, were refined after results on those cases had been seen, though nothing was fitted to them."}, "values": {"host_band_gap_eV": 2.68, "stable_charges": [2, 1, 0], "further_charges_may_be_stable": true, "transition_levels": [{"charges": "+2/+1", "above_valence_band_eV": 2.2, "below_conduction_band_eV": 0.48}, {"charges": "+1/0", "above_valence_band_eV": null, "below_conduction_band_eV": null}], "capture_of_a_carrier": {"charge_before": 1, "captures": "hole", "zero_phonon_line_eV": 2.2, "relaxation_energy_eV": 0.56, "mean_phonon_energy_meV": 27, "huang_rhys_factor": 21.1, "classical_barrier_to_nonradiative_capture_eV": 1.2, "emission_peak_if_radiative_eV": 1.64, "emission_width_at_300_K_eV": 0.42}}}}, "formation_energy_from_the_elements_in_mid_gap": {"about": "The guest comes from its element at 0 K, and any atom that it replaces returns to its own, so no compound limits their chemical potentials. The Fermi level is in the middle of HSE06's gap, and each method has its own lowest charge there. The elements have r²SCAN's structures and magnetic orders in each method, but for weak moments and moves worth under 0.05 eV, and any change that r²SCAN found in a larger supercell is added in each. Unless it's noted otherwise, the r²SCAN and rev-vdW-DF2 values are VASP's, shifted by our DFT code's difference from it on single points in r²SCAN. The HSE06 value comes from the same code and supercells as its levels, with no dispersion forces. The rev-vdW-DF2 value comes from single points in VASP on r²SCAN's structures and spins, at each charge within 0.5 eV of the lowest in r²SCAN. HSE06's and rev-vdW-DF2's formation energies haven't been checked against measurements.", "r²SCAN": {"program": "VASP, shifted towards our DFT code", "charge": 1, "energy_eV": 1.05}, "HSE06": {"no_value": "It isn't settled in this method."}, "rev-vdW-DF2": {"program": "VASP, shifted towards our DFT code", "charge": 1, "energy_eV": 1.3}, "agreement": {"on_the_sign": "they agree", "spread_eV": 0.25, "spread_as_percent_of_the_mean_size": 21}}, "explaining_quantities": {"about": "These are for the first supercell, and the charges that came out stable, except those whose energy is only an estimate. Each functional relaxes from the last one's structure, and stops once it's predicted to gain under 8 meV more (16 in r²SCAN, after its first step), so distances may be a few hundredths of an Å off its own minimum, or still the last one's. One k-point can split bonds that should be equal, by as much as 6% for a soft centre in a narrow gap, and so a splitting of that size doesn't show a real distortion. A guest's move off its site may be false too. Orbitals are Kohn–Sham ones at the supercell's one k-point, which misses the band edges, and count from that functional's own valence-band top with no correction for the cell's charge, so they aren't transition levels. The nearest atoms needn't all be bonded.", "host_band_edges_on_r²SCAN's_structure_with_the_mean_potentials_aligned": {"r²SCAN": {"valence_band_top_eV": 0.0, "conduction_band_bottom_eV": 1.53}, "HSE06": {"valence_band_top_eV": -0.39, "conduction_band_bottom_eV": 1.72}}, "host_static_permittivity_in_r²SCAN_principal_values": [9.1, 9.1, 9.1], "r²SCAN": {"moments_and_shares": "within VASP's atomic spheres", "by_charge": {"+2": {"nearest_atoms_Å": {"S": [2.36, 2.37, 2.37, 2.43]}, "largest_move_of_a_host_atom_Å": 0.24, "the_cell's_moment_μB": 2, "moment_on_the_guest_μB": 1.42, "highest_filled_orbital": {"eV": -0.13, "percent_on_the_guest": 1}, "lowest_empty_orbital": {"eV": 0.73, "percent_on_the_guest": 80}}, "+1": {"nearest_atoms_Å": {"S": [2.25, 2.28, 2.31], "Cd": [2.74, 2.77]}, "largest_move_of_a_host_atom_Å": 0.24, "the_cell's_moment_μB": 1, "moment_on_the_guest_μB": 0.84, "highest_filled_orbital": {"eV": 0.66, "percent_on_the_guest": 91}, "lowest_empty_orbital": {"eV": 1.72, "percent_on_the_guest": 83}}, "0": {"no_atom_moved_in_this_functional": true, "nearest_atoms_Å": {"S": [2.12, 2.13], "Cd": [2.45, 2.78]}, "largest_move_of_a_host_atom_Å": 0.5, "the_cell's_moment_μB": 0, "highest_filled_orbital": {"eV": 1.29, "percent_on_the_guest": 84}, "lowest_empty_orbital": {"eV": 2.47, "percent_on_the_guest": 7}}}}, "HSE06": {"moments_and_shares": "Hirshfeld's and Voronoi's, in our DFT code", "by_charge": {"+2": {"nearest_atoms_Å": {"S": [2.37, 2.38, 2.38, 2.41]}, "largest_move_of_a_host_atom_Å": 0.23, "the_cell's_moment_μB": 2, "moment_on_the_guest_μB": 1.61, "highest_filled_orbital": {"eV": -0.16, "percent_on_the_guest": 0}, "lowest_empty_orbital": {"eV": 2.01, "percent_on_the_guest": 73}}, "+1": {"nearest_atoms_Å": {"S": [2.27, 2.31, 2.34], "Cd": [2.76, 2.78, 2.82]}, "largest_move_of_a_host_atom_Å": 0.24, "the_cell's_moment_μB": 1, "moment_on_the_guest_μB": 0.9, "highest_filled_orbital": {"eV": -0.02, "percent_on_the_guest": 58}, "lowest_empty_orbital": {"eV": 2.97, "percent_on_the_guest": 2}}}}, "DD-RSH-CAM": {"moments_and_shares": "Hirshfeld's and Voronoi's, in our DFT code", "by_charge": {"+2": {"nearest_atoms_Å": {"S": [2.4, 2.41, 2.41, 2.43]}, "largest_move_of_a_host_atom_Å": 0.23, "the_cell's_moment_μB": 2, "moment_on_the_guest_μB": 1.86, "highest_filled_orbital": {"eV": -0.18, "percent_on_the_guest": 0}, "lowest_empty_orbital": {"eV": 3.48, "percent_on_the_guest": 3}}, "+1": {"nearest_atoms_Å": {"S": [2.47, 2.47, 2.48, 2.5], "Cd": [2.98, 3.01, 3.01]}, "largest_move_of_a_host_atom_Å": 0.14, "the_cell's_moment_μB": 1, "moment_on_the_guest_μB": 0.99, "highest_filled_orbital": {"eV": 0.11, "percent_on_the_guest": 48}, "lowest_empty_orbital": {"eV": 3.55, "percent_on_the_guest": 2}}}}}, "structure": {"host": {"relaxed_in": "r²SCAN", "relaxed_by": "our DFT code", "cell": {"a": 5.878}, "sites": [["Cd", "4a", 0, 0, 0], ["S", "4c", 0.25, 0.25, 0.25]], "starting_structure": "a measured one from the Crystallography Open Database"}, "defect_in_r²SCAN": {"supercell_vectors_Å": [[-8.816, 0.0, 8.816], [0.0, 8.816, 8.816], [-8.816, 8.816, 0.0]], "the_16_nearest_atoms_from_the_guest_by_charge_Å": {"+2": [["S", 1.38, -1.32, 1.39], ["S", 1.36, 1.4, -1.35], ["S", -1.35, 1.4, 1.36], ["S", -1.43, -1.34, -1.43], ["Cd", -0.02, -3.04, -0.01], ["Cd", 0.01, 0.08, -3.13], ["Cd", -3.14, 0.08, 0.01], ["Cd", 3.15, 0.06, -0.03], ["Cd", -0.03, 0.06, 3.16], ["Cd", -0.01, 3.21, -0.01], ["S", 1.46, -4.38, -1.5], ["S", -1.5, -4.38, 1.47], ["S", 4.41, -1.48, -1.51], ["S", 1.47, -1.46, -4.43], ["S", -1.52, -1.48, 4.42], ["S", -4.44, -1.46, 1.48]], "+1": [["S", 1.81, -0.93, 0.96], ["S", -0.99, -0.92, -1.84], ["S", -0.99, 1.86, 0.94], ["Cd", 0.36, -2.68, -0.42], ["Cd", 0.35, 0.49, 2.7], ["Cd", -2.75, 0.48, -0.41], ["Cd", 3.35, 0.56, -0.49], ["S", 1.93, 2.04, -1.98], ["Cd", 0.44, 0.56, -3.41], ["Cd", 0.44, 3.47, -0.5], ["S", -1.13, -3.99, 1.09], ["S", -1.11, -1.03, 4.03], ["S", -4.07, -1.03, 1.07], ["Cd", -2.57, -2.45, 2.52], ["S", 1.88, -3.95, -1.92], ["S", 1.89, 1.96, 3.99]], "0": [["S", 1.74, -0.44, 1.13], ["S", -1.16, -0.45, -1.73], ["Cd", 0.29, -2.42, -0.32], ["Cd", 0.17, 1.0, 2.59], ["Cd", -2.61, 0.99, -0.15], ["S", -1.25, 2.62, 1.25], ["Cd", 0.32, 1.03, -3.14], ["Cd", 3.2, 1.05, -0.3], ["S", 1.73, 2.56, -1.7], ["S", -1.25, -3.57, 1.27], ["Cd", 0.25, 4.04, -0.23], ["Cd", -2.65, -1.96, 2.67], ["S", -1.23, -0.47, 4.14], ["S", -4.14, -0.47, 1.26], ["S", 1.83, -3.6, -1.82], ["Cd", 3.13, -1.92, 2.72]]}}}, "notes": {"on all the methods": ["Charges from +4 to 0 were calculated, in a supercell of 54 atoms whose images lie 12.5 Å apart. There, at one mean-value k-point, away from Γ, VASP relaxed 86 defect structures with PBEsol, and then, with r²SCAN, the best at each charge that the defect held. A relaxation stops, often at its first step in the second functional, once it is predicted to gain under 4 meV more in the first or 8 meV in the second (16 after its first step), and that gain is counted. One that runs out of steps may have up to 50 meV left. The size correction (after Kumagai and Oba) uses a static permittivity of 9.1. Of the structures in PBEsol, 48 began from random places, at charges of +3, +2, +1 and 0, and four of these came to no usable end. Where PBEsol left other forms near the best there, the lowest few were relaxed in r²SCAN too. Last, nine in PBEsol began from the best structure of a nearby charge. That stage found no clearly lower state that is counted. Since the first supercell's size can decide between close structures, one more of them, at a charge of +2, was relaxed in r²SCAN in a larger one too. No clearly lower state came of that.", "Only its likeliest places and some random ones were calculated, so a lower one may have been missed.", "A guest that takes a host atom's site, and leaves that atom between the others, can count as this defect too, but the search often misses such forms. The values aren't compared with those of the two as separate defects, which may cost less.", "Only the nearest neighbours are listed, so longer bonds may be left out.", "Every value leaves out spin–orbit coupling, which in r²SCAN narrows the host's gap by 0.02 eV (1%).", "The host was relaxed with its symmetry kept. On a coarser k-mesh that both codes took, VASP's gap with the supercell's PAW files differs from our DFT code's in HSE06 by −0.006 eV (−0.3%), and in DD-RSH-CAM by +0.008 eV (+0.3%).", "DD-RSH-CAM's share of exact exchange comes from the electronic permittivity in r²SCAN, and wasn't made self-consistent. Fitted to the screening in the random-phase approximation on r²SCAN's bands, its inverse range is 1.23 Å⁻¹.", "The search can still miss a lower structure. In 91 settled defects of a random sample, twelve further random starting structures at each charge that they held lowered the least energy at some Fermi level by over 0.1 eV in 11, in r²SCAN's first supercell. The median of those falls was 0.4 eV (17% of the gap), and the largest 1.9 eV. Counting unstable charges too, 27 of 424 states fell by over 0.1 eV. This record's values include no such further random structures.", "To scale any error here, 0.1 eV is 4.7% of this crystal's gap in HSE06. The tests and other runs of ours that the methods' notes cite mostly used earlier builds of the programs."], "on r²SCAN": ["Aligned by the mean electrostatic potential, HSE06's valence-band top lies 0.39 eV below r²SCAN's, and its conduction-band bottom 0.19 eV above r²SCAN's, whose gap is 1.53 eV with the supercell's settings. Unless it is said below, a deep level stays put while those edges move, so its depth changes by that edge's shift.", "With r²SCAN, VASP also relaxed the states that are stable or nearly so in a larger supercell, of 128 atoms whose images lie 16.6 Å apart, and corrected them likewise. That changed their energies by −0.04 eV at +2, +0.01 eV at +1 and +0.02 eV at 0. The results include those changes, while the structures and the relaxation that follows a capture are the first cell's. Any other charge takes the change of the nearest one that was repeated. Counting from the valence-band top, the first cell alone gave (+2/+1) at 0.71 eV; (+1/0) at 1.84 eV.", "At a charge of +2, with two unpaired electrons and 79% of the atoms' spin on one Ni, it has 4 S at 2.36 to 2.43 Å. At a charge of +1, with one unpaired electron and 87% of the atoms' spin on one Ni, it has 3 S at 2.25 to 2.31 Å and 1 Cd at 2.74 Å. At a charge of 0, it has 2 S at 2.13 Å and 1 Cd at 2.45 Å.", "The atoms then move, by 7.1 amu^½ Å in mass-weighted distance, and give 0.50 eV to phonons, so the emission peaks at 0.85 eV. Of that relaxation, 0.12 eV is the correction for the cell's size, mostly for the ions' polarisation beyond it. The motion and its forces are only those within the cell. By the forces that set off that motion, the phonons' mean energy is 16 meV, and so the Huang–Rhys factor is 30. That makes the band 0.21 eV wide at half its height in the cold, and 0.39 eV at 300 K. The two states' parabolas cross 0.36 eV up, which is the classical barrier to capture without light. Any error in HSE06's gap passes into these energies. Stiff modes rule the phonons' mean energy, so the Huang–Rhys factor is a lower bound. This isn't the light of a transition within Ni's own d or f shells, which wasn't calculated. In our tests of an earlier version of this method in GaN, emission peaks were 0.15 to 0.9 eV too low, or 4 to 26% of its gap.", "Where Ni has a partly filled d or f shell, its levels are less sure, since r²SCAN misplaces such a shell. No run was made at a negative charge, since the search stops where PBEsol shows no level of the defect's own for more electrons, so such a state isn't ruled out.", "No formation energy is given at a charge of +4, where the spin that lay lowest in PBEsol had some of its charge in a band, so that the one that was kept may be an excited state.", "With the Fermi level less than 0.38 eV above the valence-band top its energy is below zero, so it would form until it had pushed the Fermi level back.", "The size correction reaches 1.8 eV in the first supercell, so the energy at a charge of +3 is less sure.", "The chemical potentials rest on energies at 0 K in r²SCAN, by our DFT code, of the elements, the host and any competing phases, each relaxed within its symmetry and searched for lower magnetic states in small cells. Those phases were picked from lists of known and predicted crystals by earlier calculations and learned potentials' estimates, so one may have been missed. Unmeasured cells that seem to be only the host with a little of the guest weren't counted."], "on HSE06": ["Our DFT code then relaxed the perfect cell and seven of the defect's structures in HSE06, on the same lattice. The perfect cell's atoms hardly moved. The valence-band top is the perfect cell's highest level, moved by HSE06's step from its k-point to the true top, and the gap of 2.1 eV is HSE06's by our DFT code.", "At each structure's end our DFT code searched for a lower electronic state, with the net spin free. The atoms were held in that search, so it can miss a state that is lower only once they have moved. At a charge of +4 it found a state 0.09 eV lower, with a net moment of 0.0 μB, which isn't counted, since a carrier is in a band or a wide orbital there, which gains too much by exchange with itself in so small a cell.", "At a charge of +1 the defect was also relaxed from the structure and spin that it has in DD-RSH-CAM, which gave no clearly lower state that it holds tightly.", "With r²SCAN, VASP also relaxed the states that are stable or nearly so in a larger supercell, of 128 atoms whose images lie 16.6 Å apart, and corrected them likewise. That changed their energies by −0.04 eV at +2, +0.01 eV at +1 and +0.02 eV at 0. HSE06 wasn't run in that cell, and its energies at those charges are given the same changes. Any other charge takes the change of the nearest one that was repeated.", "As the Fermi level rises through the gap, the defect's charge goes from +2 to +1, then 0. (+2/+1) lies 0.76 eV above the valence-band top and 1.35 eV below the conduction-band bottom. (+1/0) isn't settled: at a charge of 0, a further electron may well be held like the one before it, but this method can't show by how much. It isn't known whether the defect can turn negative.", "Counting from the valence-band top, the study from r²SCAN's energies, in the same gap, has (+2/+1) at 0.75 eV; (+1/0) at 1.85 eV.", "At a charge of +2, with two unpaired electrons and 80% of the atoms' spin on one Ni, it has 4 S at 2.37 to 2.41 Å. At a charge of +1, with one unpaired electron and 88% of the atoms' spin on one Ni, it has 3 S at 2.27 to 2.34 Å and 1 Cd at 2.76 Å.", "At a charge of 0 it can rearrange, but the best such structure that was found misses being stable by 0.30 eV where it comes nearest: it has 2 S at 2.14 Å and 1 Cd at 2.41 Å.", "The defect's own relaxation in HSE06 gained 0.16 eV at +4, 0.02 eV at +3, 0.02 eV at +2, 0.03 eV at +1 and 0.03 eV at 0.", "At a charge of +2 the defect can capture an electron from the conduction-band bottom, which frees 1.35 eV. The atoms then move, by 6.8 amu^½ Å in mass-weighted distance, and give 0.49 eV to phonons, so the emission peaks at 0.86 eV. Of that relaxation, 0.12 eV is the correction for the cell's size, mostly for the ions' polarisation beyond it. The motion and its forces are only those within the cell. By the forces that set off that motion, the phonons' mean energy is 23 meV, and so the Huang–Rhys factor is 21. That makes the band 0.25 eV wide at half its height in the cold, and 0.39 eV at 300 K. The two states' parabolas cross 0.38 eV up, which is the classical barrier to capture without light. Any error in HSE06's gap passes into these energies. Stiff modes rule the phonons' mean energy, so the Huang–Rhys factor is a lower bound. This isn't the light of a transition within Ni's own d or f shells, which wasn't calculated. This hybrid's light, as it's calculated here, wasn't checked against measurement.", "Where Ni has a partly filled d or f shell, its levels are less sure, since its starting structures and spins come from semilocal functionals, and a hybrid too can misplace such a shell.", "These further numbers aren't settled. By HSE06's own states, at +4, +3, +2, +1 and 0, (+1/0) lies 0.27 eV inside the conduction band."], "on DD-RSH-CAM": ["Our DFT code then relaxed the perfect cell and eight of the defect's structures in DD-RSH-CAM, on the same lattice. The perfect cell's atoms hardly moved. The valence-band top is the perfect cell's highest level, moved by DD-RSH-CAM's step from its k-point to the true top, and the gap of 2.7 eV is DD-RSH-CAM's by our DFT code. DD-RSH-CAM's share of exact exchange falls from 100% at short range to 18% at long range, which is the inverse of the crystal's electronic permittivity, and is half way between at 0.4 Å.", "At each structure's end our DFT code searched for a lower electronic state, with the net spin free. The atoms were held in that search, so it can miss a state that is lower only once they have moved. At a charge of 0 it found a state 0.39 eV lower, with a net moment of 0.0 μB, which isn't counted, since a carrier is in a band or a wide orbital there, which gains too much by exchange with itself in so small a cell.", "At a charge of +1 the defect was also relaxed from the structure and spin that it has in HSE06, which gave no clearly lower state that it holds tightly. At a charge of 0 the defect was also relaxed from the structure and spin that it has in HSE06, which gave no clearly lower state that it holds tightly.", "With r²SCAN, VASP also relaxed the states that are stable or nearly so in a larger supercell, of 128 atoms whose images lie 16.6 Å apart, and corrected them likewise. That changed their energies by −0.04 eV at +2, +0.01 eV at +1 and +0.02 eV at 0. DD-RSH-CAM wasn't run in that cell, and its energies at those charges are given the same changes. Any other charge takes the change of the nearest one that was repeated.", "As the Fermi level rises through the gap, the defect's charge goes from +2 to +1, then 0. (+2/+1) lies 2.20 eV above the valence-band top and 0.48 eV below the conduction-band bottom. (+1/0) isn't settled: at a charge of 0, a further electron may well be held like the one before it, but this method can't show by how much. It isn't known whether the defect can turn negative.", "Counting from the valence-band top, the study from r²SCAN's energies, in HSE06's gap of 2.1 eV, has (+2/+1) at 0.75 eV; (+1/0) at 1.85 eV.", "At a charge of +2, with two unpaired electrons and 93% of the atoms' spin on one Ni, it has 4 S at 2.40 to 2.43 Å. At a charge of +1, with one unpaired electron and 97% of the atoms' spin on one Ni, it has 4 S at 2.47 to 2.50 Å and 2 Cd at 2.98 to 3.01 Å.", "In DD-RSH-CAM some of the charge is in a band at a charge of +4 and +3, so those are left out.", "The defect's own relaxation in DD-RSH-CAM gained 0.03 eV at +2, 0.17 eV at +1 and 0.19 eV at 0.", "At a charge of +1 the defect can capture a hole from the valence-band top, which frees 2.20 eV. The atoms then move, by 3.2 amu^½ Å in mass-weighted distance, and give 0.56 eV to phonons, so the emission peaks at 1.64 eV. Of that relaxation, 0.19 eV is the correction for the cell's size, mostly for the ions' polarisation beyond it. The motion and its forces are only those within the cell. By the forces that set off that motion, the phonons' mean energy is 27 meV, and so the Huang–Rhys factor is 21. That makes the band 0.29 eV wide at half its height in the cold, and 0.42 eV at 300 K. The two states' parabolas cross 1.2 eV up, which is the classical barrier to capture without light. Any error in DD-RSH-CAM's gap passes into these energies. Stiff modes rule the phonons' mean energy, so the Huang–Rhys factor is a lower bound. This isn't the light of a transition within Ni's own d or f shells, which wasn't calculated. This hybrid's light, as it's calculated here, wasn't checked against measurement.", "Where Ni has a partly filled d or f shell, its levels are less sure, since its starting structures and spins come from semilocal functionals, and a hybrid too can misplace such a shell.", "These further numbers aren't settled. By DD-RSH-CAM's own states, at +4, +3, +2, +1 and 0, (+1/0) lies 1.51 eV inside the conduction band."]}, "run_times": ["HSE06 single point, with a search for lower states, in our DFT code, 2 runs (54 to 55 atoms): 572 to 1,916 s each on 8 vCPUs (Intel Xeon).", "HSE06 relaxation, with a search for lower states, in our DFT code, 9 runs (54 to 55 atoms): 204 to 4,576 s each on 8 vCPUs (Intel Xeon).", "HSE06 band edges of the host in our DFT code (2 atoms): 31 s on 16 vCPUs (Intel Xeon).", "DD-RSH-CAM single point, with a search for lower states, in our DFT code, 2 runs (54 to 55 atoms): 390 to 9,175 s each on 8 vCPUs (AMD EPYC, Intel Xeon).", "DD-RSH-CAM relaxation, with a search for lower states, in our DFT code, 11 runs (54 to 55 atoms): 196 to 20,023 s each on 8 vCPUs (AMD EPYC, Intel Xeon).", "DD-RSH-CAM band edges of the host in our DFT code (2 atoms): 38 s on 16 vCPUs (Intel Xeon).", "HSE06 single point of a reference in our DFT code (1 atoms): 94 s on 8 vCPUs (AMD EPYC).", "r²SCAN single point, with a search for lower states, in our DFT code, 4 runs (54 to 55 atoms): 46 to 360 s each on 8 vCPUs (AMD EPYC, Intel Xeon).", "r²SCAN single point of a reference in our DFT code (1 atoms): 4 s on 8 vCPUs (AMD EPYC).", "G₀W₀ of the host in our DFT code (2 atoms): 20 s on 16 vCPUs (Intel Xeon).", "G₀W₀ of a doped supercell in our DFT code (55 atoms): 142 s on 16 vCPUs (Intel Xeon)."]}